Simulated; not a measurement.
{"formula": "KMnF3", "space_group": "I4/mcm", "property": "altermagnetism and spin splitting", "method": {"name": "r²SCAN+U (U = 1.7 eV on Mn)", "program": "dft", "known_error": "Its classing of a given order agreed with a second analysis for all 137 antiferromagnets in our tests, and r²SCAN overstated the largest splitting by 40% in the one metal that we set against photoemission (Yang et al., arXiv:2405.12575)."}, "notes": ["The splittings leave out spin–orbit coupling, and are between each band and the same band of the other spin at its k-point. A mean splitting is over a mesh of 1,009 k-points that is skewed to keep off the planes where symmetry allows no splitting. Bands are paired in order of energy, which understates a splitting where they cross.", "The remaining notes are on the crystal's structure and ground state.", "In our tests on five chlorides and bromides, the gap in r²SCAN with a U was up to 1.5 eV too narrow. We have tested no fluoride, whose gap may be several eV too narrow.", "r²SCAN+U can choose the wrong magnetic order, or give one to a crystal that really has none."], "values": {"is_altermagnet": true, "largest_spin_moment_within_a_sphere_μB": 4.24, "wave_type": "g", "mean_splitting_in_the_top_1_eV_of_filled_states_eV": 0.001, "mean_splitting_in_the_bottom_1_eV_of_empty_states_eV": 0.002, "largest_splitting_in_those_filled_states_eV": 0.004, "is_clearly_below_other_sorts_of_order": true, "best_other_order_less_best_altermagnet_meV_per_magnetic_atom": 9.3}, "measured": ["Measured on KMnF3 (Pnma): ordered moment 4.8 μB (for Mn, give or take 0.2, at 10 K, by neutron diffraction, on a powder).", "Measured on KMnF3 (Pnma): ordered moment 4.8 μB (for Mn, 10 K, neutron powder diffraction)."], "structure": {"cell": {"a": 5.89, "c": 8.446}, "sites": [["K", "4b", 0, 0.5, 0.25], ["Mn", "4c", 0, 0, 0], ["F", "4a", 0, 0, 0.25], ["F", "8h", 0.2126, 0.7126, 0]], "relaxed_in": "r²SCAN+U (U = 1.7 eV on Mn)", "starting_structure": "a calculated one from the Materials Project"}, "ground_state": {"method": "r²SCAN+U", "program": "dft", "energy_above_hull_meV_per_atom": 0, "magnetic_order": "antiferromagnetic"}, "notes_on_the_results": {"notes": ["In the calculated order, spins are opposed in all of the Mn–Mn pairs at 4.16 Å and in all at 4.22 Å. The real crystal's pattern can be another.", "It is an altermagnet, of g-wave type. No translation or inversion takes one spin's atoms to the other's, but a twofold rotation does. So the two spins' bands are split, with a sign that changes across four surfaces through Γ. Of the orders that were searched, the best that isn't an altermagnet lies 9.3 meV per Mn higher. That compares the best order of each sort on the structure and k-points of the search's rougher runs, and so leaves out what each gains by relaxing. An order that alternates from cell to cell is no altermagnet. For each of the 3 distinct ways to double the cell, the one that is most like this order was also run, with no atom moved from this order's own relaxed structure. The lowest of those, which alternates across the (110) planes, lies 9.3 meV per Mn higher. The energy that is given for the best other order counts the lowest of the doubled cells too."]}, "run_times": {"this_property": ["r²SCAN+U single point with band energies (10 atoms, 7×7×7 k-mesh, bands at 504 k-points, spin-polarised): 21 s on 16 vCPUs (AMD EPYC).", "r²SCAN+U single point, 3 runs (spin-polarised): from 12 s (10 atoms, 128 k-points) to 20 s (20 atoms, 64 k-points) on 4 vCPUs (AMD EPYC), summing to 45 s.", "r²SCAN+U single point (20 atoms, 64 k-points, spin-polarised): 13 s on 16 vCPUs (AMD EPYC).", "Together these used 12 vCPU-minutes."]}}